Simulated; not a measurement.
{"formula": "YMnCo3B", "space_group": "P6/mmm", "property": "plasma frequency and Fermi velocity", "method": {"name": "r²SCAN", "program": "The DFT code and BoltzTraP2 26.3.1", "known_error": "In our tests on 28 metals, its plasma frequencies missed the measured ones by 13% in the median and were mostly too high, most of all in the magnets Fe and FeSn, at 1.7 and 2.6 times the measured."}, "notes": ["BoltzTraP2 interpolated the bands from 1016 irreducible k-points. The sums over the Fermi surface are at 300 K, without spin–orbit coupling. The plasma frequency is Drude's, unscreened. All electrons are taken to have one mean free path λ, which isn't calculated. Correlations that make electrons heavier are left out.", "These are the figures of the magnetic order that is given, and can change much with that order.", "The remaining notes are on the crystal's structure and ground state.", "r²SCAN puts the magnetic metals Cr, Fe and Co too low in energy beside many of their compounds, so one that has been made can seem unstable, most of all where that element is among its competing phases.", "r²SCAN can give a metal moments that are too large, or that the real one lacks, and can choose the wrong order."], "values": {"plasma_frequency_eV": 2.04, "rms_fermi_velocity_1e5_m_per_s": 1.85, "resistivity_times_mean_free_path_1e-16_ohm_m2": 24.9, "lowest_plasma_frequency_eV": 2.0, "highest_plasma_frequency_eV": 2.12, "resistivity_times_mean_free_path_along_best_axis_1e-16_ohm_m2": 23.6, "resistivity_times_mean_free_path_along_worst_axis_1e-16_ohm_m2": 27.9}, "structure": {"cell": {"a": 5.094, "c": 6.908}, "sites": [["Y", "1a", 0, 0, 0], ["Y", "1b", 0, 0, 0.5], ["Mn", "2c", "1/3", "2/3", 0], ["Co", "6i", 0.5, 0, 0.294], ["B", "2d", "1/3", "2/3", 0.5]], "relaxed_in": "r²SCAN", "starting_structure": "a calculated one, made by putting other elements into a structure from the Materials Project or the Crystallography Open Database and relaxing it with the learned potential PET-OMat"}, "ground_state": {"method": "r²SCAN", "program": "dft", "energy_above_hull_meV_per_atom": 57, "magnetic_order": "antiferromagnetic"}, "notes_on_the_results": {"notes": ["The plasma frequency is 2.00 eV in the ab plane and 2.12 along c, with a root mean square of 2.04. On their own k-mesh, these sums have 0.60 states per eV and atom at the Fermi level.", "The resistivity times λ is 23.6 × 10⁻¹⁶ Ω m² in the ab plane and 27.9 along c, with a harmonic mean of 24.9."]}, "run_times": {"this_property": ["r²SCAN single point with band energies, 17 runs (24 atoms, 400 k-points, spin-polarised): from 43 s (bands at 36 k-points) to 2.0 min (bands at 254 k-points) on 16 vCPUs (AMD EPYC), summing to 25 min.", "BoltzTraP2, band interpolation and Boltzmann transport, 5 runs (24 atoms, 30 bands): from 6 s (36 irreducible k-points) to 31 s (1,016 irreducible k-points) on 4 vCPUs (AMD EPYC), summing to 64 s.", "Together these used 6.9 vCPU-hours."]}}